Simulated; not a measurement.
{"formula": "LaAuIn2", "space_group": "I4/mmm", "property": "Bader charges", "method": {"name": "r²SCAN, with Bader's analysis of the density", "program": "our DFT code", "known_error": "In our tests on over 100 crystals, our DFT code's and VASP's mean charges of an element differed by 0.01 e in the median, and by about 0.3 e at most, in perchlorates, where our DFT code's match a calculation with all the electrons."}, "notes": ["Sites are numbered by element in the order of the structure's list, and are given only where an element's atoms differ by 0.05 e or more.", "A Bader charge is not an oxidation state: in a salt it's usually smaller, and in an alloy it also counts how the atoms share the space.", "Our own script averages the atoms' charges, and gives any maximum of the density on a bond between two like atoms of a non-metal or metalloid to those atoms.", "Electrons between the atoms, as in an electride, count as an atom's unless the density has a maximum there.", "The values leave out spin–orbit coupling."], "structure": {"cell": {"a": 4.901, "c": 17.028}, "sites": [["La", "4e", 0, 0, 0.1376], ["Au", "4d", 0, 0.5, 0.25], ["In", "4c", 0, 0.5, 0], ["In", "4e", 0, 0, 0.3571]], "relaxed_in": "r²SCAN", "starting_structure": "a calculated one from the Alexandria database"}, "values": {"mean_charges_e": {"La": 1.43, "Au": -1.01, "In": -0.21}, "charges_of_unlike_sites_e": {"In1": -0.41, "In2": -0.01}, "mean_basin_volumes_Å3": {"La": 22.2, "Au": 25.6, "In": 27.3}}, "ground_state": {"method": "r²SCAN", "program": "our DFT code", "energy_above_hull_meV_per_atom": 59, "magnetic_order": "none"}, "notes_on_the_results": {"notes": ["The remaining notes are on the crystal's structure and ground state.", "Another structure of this formula, one from Alexandria in space group Cmcm, lies 39 meV per atom below the crystal."]}, "run_times": {"this_property": ["Our DFT code, r²SCAN single point with Bader charges (8 atoms, 392 k-points): 23 s on 4 vCPUs (AMD EPYC)."]}}